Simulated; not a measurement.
{"formula": "GeAs", "space_group": "R3m", "property": "optical response and colour of a metal", "method": {"name": "r²SCAN+rVV10", "program": "dft", "known_error": "In our tests on 21 metals, its reflectance near 633 nm missed the measured one by 4 percentage points in the median, but by 19 to 28 in copper, TiN and AuAl₂, and in an earlier test by 38 in VN."}, "notes": ["The spectrum is that of independent particles, without local fields or spin–orbit coupling. The free electrons' damping isn't calculated, but taken as 0.1 eV. The transitions between bands are smeared by 0.1 eV, and their lifetimes, which would smooth peaks and dips, are left out.", "A reflectance is a flat surface's at normal incidence, and the colour is that of its mirror reflection in daylight. They and ε are means over polarisations. The film is free-standing and has that mean ε, and the sunlight is AM1.5G. The sphere is far smaller than the wavelength, and a value for a range is a mean over photon energy.", "Local fields would change ε most for light polarised perpendicular to its layers."], "caution": "Some of these results are doubtful; see the notes after them.", "values": {"unscreened_plasma_energy_of_free_electrons_eV": null, "polarisation_of_plasmon_and_onset": "none, as they are those of the mean ε", "lowest_plasmon_eV": null, "interband_onset_eV": 1.8, "reflectance_percent": {"450 nm": 47, "550 nm": 41, "633 nm": 38, "650 nm": 38}, "permittivity_at_633_nm": {"ε1": 18, "ε2": 1.6}, "interband_ε2": {"0.5 eV": 0.01, "0.75 eV": 0.14, "1 eV": 0.29, "1.25 eV": 0.39, "1.5 eV": 0.51, "2 eV": 1.8, "3 eV": 19, "5 eV": 12}, "colour_CIELAB": {"L*": 70, "a*": 0, "b*": -7, "C*": 7}, "sunlight_absorbed_by_an_opaque_piece_percent": 62, "daylight_through_a_10_nm_film_percent": 41, "width_of_hyperbolic_range_eV": 0.0, "absorption_of_a_small_sphere_in_water_um2_per_um3": {"400 to 700 nm": 2.8, "700 to 1350 nm": 0.23}, "mean_interband_ε2_from_800_to_2500_nm": 0.28}, "structure": {"cell": {"a": 3.765, "c": 23.591}, "sites": [["Ge", "3a", 0, 0, 0], ["Ge", "3a", 0, 0, 0.104], ["As", "3a", 0, 0, 0.2858], ["As", "3a", 0, 0, 0.4849]], "relaxed_in": "r²SCAN+rVV10", "starting_structure": "a calculated one from the Alexandria database"}, "ground_state": {"method": "r²SCAN+rVV10", "program": "dft", "energy_above_hull_meV_per_atom": 20, "magnetic_order": "none"}, "notes_on_the_results": {"notes": ["In this method it is a semimetal, whose few free carriers depend on how the Fermi level is smeared. Their plasma energy comes out about 0.6 eV (0.5 across c and 0.7 along c), which is too rough to count as a value, and the plasmon gets none either.", "Up to 8 eV, the mean ε₂ of the transitions between bands has a local peak of 28 at 3.7 eV. It first reaches 1 at 1.80 eV.", "The absorption of a small sphere of it in water has no strong, clear peak between 0.5 and 5 eV, but rises to 36 μm² per μm³ by 5 eV. The sphere's plasmon needs ε₁ near −3.5 and a small ε₂.", "From 4.21 eV to 5.71 eV, ε₁ is negative for one polarisation and positive for another, and that is the widest of several such stretches. But to count as hyperbolic it has to be larger in size than ε₂ in both, and no such range is 0.05 eV wide. Within that stretch it comes nearest at 4.72 eV, where ε is −7.5 + 14i across c and 5.8 + 7.7i along c.", "The remaining notes are on the crystal's structure and ground state.", "The crystal lies 20 meV per atom above another structure of this formula, one from the Materials Project in space group C2/m.", "The ground state's bands, in r²SCAN+rVV10, touch or overlap only slightly, and that functional can close a real gap."]}, "run_times": {"this_property": ["r²SCAN+rVV10 single point with independent-particle optics (4 atoms, 722 k-points, 361-point k-mesh for the optics, 57 bands, k·p interpolation between the k-points): 31 s on 4 vCPUs (Intel Xeon)."]}}